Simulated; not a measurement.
{"step": "H in the O vacancy + H on a nearby anion → the vacancy + H₂, in a cell of charge +2", "site": "a vacancy of O", "place": "0.0 Å into the bixbyite In₂O₃ from interface 1, bixbyite In₂O₃(001) under amorphous Al₂O₃", "stack": "amorphous Al₂O₃ on bixbyite In₂O₃(001)", "series": ["the reactions of one O vacancy (at O172, a vacancy of O) in a stack of amorphous Al₂O₃ on bixbyite In₂O₃(001), by the reagent", "the step H in the O vacancy + H on a nearby anion → the vacancy + H₂, in a cell of charge +2, at the O vacancy of bixbyite In₂O₃ in a stack of amorphous Al₂O₃ on bixbyite In₂O₃(001), by its depth at interface 1, bixbyite In₂O₃(001) under amorphous Al₂O₃"], "model": "The clean cell has 230 atoms and is 10.2 × 10.2 Å in the plane. It repeats 15 Å of bixbyite In₂O₃ and 12 Å of amorphous Al₂O₃, with no vacuum. The periodic stack has 15 Å of bixbyite In₂O₃(001), at its own lattice, and 12 Å of amorphous Al₂O₃, with two abrupt interfaces and no hydrogen. The glass was melted and quenched between the crystal's faces, with springs to keep the crystal whole, on the learned potential NEP89, and then annealed on the learned potential PET-MAD, while a restraint kept the layers from polarising along the normal. This one was chosen from 8 that r²SCAN relaxed, by their energies, gaps, built-in fields and odd coordinations. r²SCAN aged it by keeping whichever of 140 local disturbances lowered it, and relaxed its atoms and its period. It is one model of many possible local structures. The disorder of so small a cell leaves a built-in field of about 0.5 V/nm in the film, in HSE06, which shifts its levels with depth.", "method": "Plane-wave PAW DFT in our DFT code, with waves that fade out about a cutoff of 510 eV and end at 561, the one k-point (¼, ¼, ¼) and 0.01 eV of Gaussian smearing. A model of springs sketched routes for this step, with its possible partners and the sides from which they meet. A learned potential followed those, and proposed 4 routes. The meta-GGA r²SCAN took a single point at each one's top, and relaxed the ends of the lowest 3, with all atoms free in a fixed lattice. It ran a climbing-image nudged elastic band of five inner images on 1 of them. The screened hybrid HSE06 then relaxed that route's ends and band again. The values in the double range-separated hybrid HISS are single points on HSE06's structures. A charge's periodic images are removed by this study's own solution of Komsa and Pasquarello's model for layered dielectrics. A band edge is the bulk's in the same functional, lined up by the potential in its layer. Every functional's start, top and end were solved with a search for lower electronic states. This is one step at one site of one model, and another mechanism can be lower. The energies have no vibrations, tunnelling or temperature.", "known_errors": "Against 10 measured activation energies of H₂'s reaction with dangling bonds and of the H's loss, with zero-point terms, HSE06 was 0.35 eV off on average (16% of their size). That missed our marks, but beat predicting no change between like cases. The others' mean misses were: HISS 0.36 eV (17%), r²SCAN 0.39 eV (18%). At the Si and Ge of a channel, its barriers counted from H₂ in the gas were on average 0.33 eV too low (21%), and its energies to free an H atom 0.48 eV too high (18%). Some of the measured barriers count from H₂ dissolved in the oxide, which could move that first error by 0.1 eV (6%) either way. Those are all in Si, SiGe, SiC or SiO₂, and no other material's, passivant's or step's energy was checked. In 162 cases drawn at random, a wider search from another seed found a top over 0.1 eV lower in r²SCAN for 11, by up to 1.05 eV (65% of its barrier). In 124 cases, VASP's r²SCAN barrier on the same structures differed by 0.01 eV on average (0.9%).", "conventions": "The reaction energy is the end's less the start's. Each is this route's own local minimum, with the reactants or the products side by side, and their lowest form can lie well under it. Atoms keep their numbers in the clean stack, but for added ones and the site's own H, which follow those, and z runs across the layers. Each near atom is given in one periodic image, so a bond may cross the cell's edge. An IAO charge is an atom's charge in our DFT code's intrinsic atomic orbitals. This thin cell's gap is wider than the bulk's, so it can hold a carrier on atoms that it would leave in a thick layer.", "bonds_in_HSE06": {"broken": ["In48–H231", "Al151–H231", "O227–H232"], "formed": ["H231–H232"]}, "barrier_eV": {"HSE06": 1.36, "HISS": 1.38, "r²SCAN": 1.3}, "reverse_barrier_eV": {"HSE06": 0.1, "HISS": 0.14, "r²SCAN": 0.11}, "reaction_energy_eV": {"HSE06": 1.25, "HISS": 1.24, "r²SCAN": 1.19}, "agreement_of_the_functionals": {"spread_of_the_barrier": "0.08 eV, or 6% of HSE06's barrier", "all_give_the_reaction_energy_one_sign": true}, "paths": {"HSE06": {"distance_along_it_angstrom": [0.0, 0.53, 1.09, 1.63, 2.12, 2.87, 3.53], "uncorrected_energy_eV": [0.0, 0.1, 0.4, 0.86, 1.35, 1.28, 1.25], "lengths_angstrom": {"In44–H231": [2.74, 2.64, 2.66, 2.7, 2.68, 2.88, 3.03], "In48–H231": [2.1, 2.32, 2.59, 2.85, 2.95, 2.91, 2.88], "Al151–H231": [1.75, 1.73, 1.71, 1.71, 1.87, 2.11, 2.25], "O227–H232": [0.99, 0.97, 0.97, 1.04, 1.58, 2.13, 2.59], "H231–H232": [2.5, 2.28, 1.76, 1.26, 0.84, 0.77, 0.76]}}, "r²SCAN": {"distance_along_it_angstrom": [0.0, 0.4, 1.05, 1.69, 2.26, 2.97, 3.66], "uncorrected_energy_eV": [0.0, 0.02, 0.32, 0.78, 1.3, 1.24, 1.19], "lengths_angstrom": {"In44–H231": [2.71, 2.67, 2.64, 2.68, 2.67, 2.86, 2.99], "In48–H231": [2.08, 2.17, 2.48, 2.78, 2.92, 2.88, 2.87], "Al151–H231": [1.76, 1.75, 1.72, 1.71, 1.88, 2.11, 2.27], "O227–H232": [0.99, 0.98, 0.97, 1.03, 1.6, 2.13, 2.6], "H231–H232": [2.49, 2.44, 1.91, 1.32, 0.83, 0.77, 0.76]}}}, "hydrogen's_vibrations_in_r²SCAN": {"moving_atoms_with_all_others_held": ["H231", "H232"], "harmonic_modes_per_cm": {"start": [712, 887, 956, 1084, 1300, 3065], "top": ["261i", 434, 932, 993, 1505, 2956], "end": [279, 304, 376, 482, 736, 4150]}, "zero_point_energy_to_add_eV": {"barrier": {"H": -0.073, "D": -0.052}, "reverse_barrier": {"H": 0.031, "D": 0.022}, "reaction_energy": {"H": -0.104, "D": -0.074}}}, "rates": {"about": "Estimates as (kT/h) exp(−barrier/kT), with any zero-point term above, and with no entropy or tunnelling. They are for atoms that already lie as at that end, so the supply of a reactant isn't in them. A barrier under 0.15 eV has none, nor has a path with no top between its ends, or an end that is held or that lies over a dip. The isotope ratio is from the harmonic partition functions of the modes above. An error of 0.1 eV is a factor of 18 at 125 °C, and of 6 at 400 °C.", "forward at 125 °C": {"log10_per_second": {"HSE06": -3.4, "HISS": -3.6, "r²SCAN": -2.6}, "spread_in_decades": 1.0, "rate_over_that_with_D_for_every_moving_H": 1.9}, "forward at 400 °C": {"log10_per_second": {"HSE06": 3.5, "HISS": 3.4, "r²SCAN": 4.0}, "spread_in_decades": 0.6, "rate_over_that_with_D_for_every_moving_H": 1.6}, "reverse at 125 °C": {"log10_per_second": {"HISS": 10.8}, "rate_over_that_with_D_for_every_moving_H": 1.3}, "reverse at 400 °C": {"log10_per_second": {"HISS": 11.9}, "rate_over_that_with_D_for_every_moving_H": 1.5}}, "electrons_in_HSE06": {"gap of bixbyite In₂O₃, eV": 2.6, "start": {"iao_charges": {"H231": -0.24, "H232": 0.37, "Al151": 1.21, "In48": 1.22, "In44": 1.28, "O227": -0.73}, "localised orbitals over the valence edge of bixbyite In₂O₃": [{"eV": 4.3, "spin": "both", "filling": 0.0, "largest_shares": {"In44": 0.14, "H231": 0.07, "In48": 0.06, "O102": 0.04}}]}, "top": {"iao_charges": {"H231": -0.07, "H232": 0.16, "Al151": 1.31, "In48": 1.27, "In44": 1.26, "O227": -0.83}, "localised orbitals over the valence edge of bixbyite In₂O₃": [{"eV": 4.34, "spin": "both", "filling": 0.0, "largest_shares": {"In48": 0.13, "H231": 0.05, "O97": 0.05, "O193": 0.04}}]}, "end": {"iao_charges": {"H231": 0.05, "H232": 0.06, "Al151": 1.35, "In48": 1.26, "In44": 1.25, "O227": -0.85}, "localised orbitals over the valence edge of bixbyite In₂O₃": [{"eV": 4.33, "spin": "both", "filling": 0.0, "largest_shares": {"In48": 0.13, "H231": 0.06, "O97": 0.05, "O193": 0.04}}]}}, "ends_in_HSE06": {"start": [{"atom": "H231", "bonds_angstrom": {"Al151": 1.752, "In48": 2.102}, "bond_angles_degrees": [98.5]}, {"atom": "H232", "bonds_angstrom": {"O227": 0.99}}, {"atom": "Al151", "bonds_angstrom": {"O193": 1.697, "O115": 1.713, "O190": 1.742, "H231": 1.752}, "bond_angles_degrees": [97.7, 98.0, 104.0, 107.4, 116.7, 128.8]}, {"atom": "In48", "bonds_angstrom": {"H231": 2.102, "O100": 2.113, "O97": 2.131, "O114": 2.156, "O206": 2.179, "O193": 2.398}}, {"atom": "In44", "bonds_angstrom": {"O102": 2.043, "O99": 2.114, "O216": 2.134, "O227": 2.168, "O88": 2.226}}, {"atom": "O227", "bonds_angstrom": {"H232": 0.99, "Al140": 1.809, "In44": 2.168, "In41": 2.329}, "bond_angles_degrees": [84.8, 102.4, 112.0, 112.7, 120.6, 120.7]}], "end": [{"atom": "H231", "bonds_angstrom": {"H232": 0.759}}, {"atom": "H232", "bonds_angstrom": {"H231": 0.759}}, {"atom": "Al151", "bonds_angstrom": {"O115": 1.681, "O190": 1.689, "O193": 1.695}, "bond_angles_degrees": [106.7, 115.1, 133.8]}, {"atom": "In48", "bonds_angstrom": {"O97": 2.077, "O100": 2.088, "O114": 2.092, "O206": 2.142, "O193": 2.307}}, {"atom": "In44", "bonds_angstrom": {"O102": 2.057, "O227": 2.071, "O99": 2.1, "O216": 2.158, "O88": 2.239}}, {"atom": "O227", "bonds_angstrom": {"Al140": 1.764, "In44": 2.071, "In41": 2.182}, "bond_angles_degrees": [102.8, 110.4, 116.4]}]}, "near_atoms_in_HSE06_angstrom": {"start": {"H232": [1.21, 0.65, -0.13], "H231": [-1.24, 0.2, -0.24], "O227": [1.69, -0.15, -0.46], "Al151": [-0.66, 1.39, 0.9], "In44": [0.44, -1.47, -1.63], "O190": [0.55, 2.12, -0.12], "O115": [0.23, 0.81, 2.24], "Al140": [2.8, -1.07, 0.64], "O224": [1.79, -1.49, 1.99], "O216": [0.92, -2.96, -0.17], "O193": [-2.02, 2.42, 0.89], "O88": [1.09, 0.08, -3.08], "In41": [2.55, 1.29, -2.08], "Al161": [0.56, -0.8, 3.25], "In48": [-2.8, 1.33, -1.1], "O102": [-1.2, -2.12, -2.65], "Al130": [1.95, 3.05, 0.42], "O97": [-1.61, 2.45, -2.47], "O113": [3.34, 2.13, -0.2], "O217": [-1.16, -1.09, 3.59], "O117": [-3.02, -2.68, -0.04], "O205": [3.62, -2.01, -0.6], "O203": [3.87, 0.0, 1.56], "Al134": [1.19, 1.91, 3.38], "O206": [-4.23, 0.06, -0.06], "O99": [1.61, -2.73, -2.85], "Al156": [-3.61, -1.96, 1.48], "O100": [-3.52, 0.2, -2.73], "O101": [3.87, -0.24, -2.78], "In47": [2.65, -3.77, -1.25], "Al147": [-3.47, 3.28, 1.39], "Al143": [4.82, 1.32, 0.71], "O114": [-4.28, 2.65, -0.27]}, "top, those over 0.1 Å from the start": {"H232": [0.0, 0.0, 0.0], "H231": [-0.83, -0.06, 0.12], "O227": [1.49, -0.13, -0.49], "Al151": [-0.58, 1.56, 1.02], "In44": [0.49, -1.52, -1.7], "O190": [0.4, 2.4, -0.08], "O115": [0.26, 0.89, 2.31], "Al140": [2.64, -0.97, 0.58], "O193": [-2.15, 2.17, 0.83], "O88": [1.07, 0.05, -3.18], "In41": [2.43, 1.22, -1.98], "In48": [-2.98, 1.47, -1.2], "O206": [-4.28, 0.15, -0.12], "O114": [-4.37, 2.74, -0.24]}, "end, those over 0.1 Å from the start": {"H232": [-0.79, -0.54, 0.56], "H231": [-1.51, -0.38, 0.36], "O227": [1.53, -0.1, -0.5], "Al151": [-0.56, 1.56, 1.0], "O190": [0.4, 2.37, -0.12], "Al140": [2.64, -0.95, 0.57], "O193": [-2.14, 2.14, 0.81], "O88": [1.06, 0.07, -3.19], "In41": [2.43, 1.23, -1.98], "In48": [-3.0, 1.51, -1.23], "O206": [-4.28, 0.18, -0.14], "Al156": [-3.57, -2.03, 1.56], "O114": [-4.36, 2.76, -0.24]}}, "run_times": ["r²SCAN relaxation in our DFT code (230 atoms): 73 s on 16 vCPUs (AMD EPYC).", "r²SCAN single point with a search for lower states in our DFT code, 4 runs (230 to 231 atoms): 100 to 275 s each on 16 vCPUs (AMD EPYC, Intel Xeon).", "sketches of the reaction's routes from a model of springs: 3 s on 2 vCPUs (AMD EPYC).", "searches for saddles and their ends with a learned potential, and not DFT (231 atoms): 30 s on one shared H100.", "r²SCAN single point in our DFT code, 4 runs (231 atoms): 33 to 50 s each on 16 vCPUs (AMD EPYC, Intel Xeon).", "r²SCAN relaxation of a reaction's end in our DFT code, 6 runs (231 atoms): 69 to 114 s each on 16 vCPUs (AMD EPYC, Intel Xeon).", "r²SCAN elastic band in our DFT code (231 atoms): 1,123 s on 16 vCPUs (Intel Xeon).", "HSE06 relaxation in our DFT code (230 atoms): 186 s on 16 vCPUs (AMD EPYC).", "HSE06 single point with a search for lower states in our DFT code (230 atoms): 371 s on 32 vCPUs (AMD EPYC).", "HSE06 relaxation of a reaction's end in our DFT code, 2 runs (231 atoms): 14 to 17 s each on one H200.", "HSE06 elastic band in our DFT code (231 atoms): 85 s on one H200.", "HSE06 single point with a search for lower states in our DFT code, 3 runs (231 atoms): 28 to 41 s each on one H200.", "HISS single point with a search for lower states in our DFT code, 3 runs (231 atoms): 42 to 65 s each on one H200.", "HISS single point with a search for lower states in our DFT code (230 atoms): 462 s on 32 vCPUs (AMD EPYC).", "r²SCAN displacements of hydrogen in our DFT code, 3 runs (231 atoms): 284 to 750 s each on 16 vCPUs (Intel Xeon)."]}